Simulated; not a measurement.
{"material": "amorphous Hf₅₀Ba₂₄Si₁₈Zr₈ oxynitride with 22% N", "nominal_atomic_percent": {"Ba": 9.28, "Hf": 19.34, "N": 13.49, "O": 47.83, "Si": 6.96, "Zr": 3.09}, "how_its_cells_were_made": "The learned potential PET-MAD-S 1.6 cooled 6 melts of about 101 atoms (starting temperature 4400 to 4500 K) at 97 to 99 K/ps, with its pressure corrected to DFT's, to 45% of their starting temperature, and then to 300 K in a few ps. VASP, in r²SCAN+rVV10 without spin, then relaxed each glass's atoms and volume at 0 K. Springs kept the hot anions from pairing. So fast a quench leaves more disorder than a real glass has, and the composition may really crystallise or unmix.", "cell": "Number 6 of 6. One cell's values scatter about the glass's.", "atoms_in_the_cell": {"Ba": 9, "Hf": 19, "N": 14, "O": 48, "Si": 7, "Zr": 4}, "structure": {"method": "A learned potential's quench, last relaxed in r²SCAN+rVV10 by our DFT code.", "cubic_cell_side_angstrom": 11.474, "positions_angstrom": {"Ba": [[11.36, 8.31, 2.3], [2.85, 2.5, 3.66], [7.09, 2.46, 3.21], [10.56, 3.26, 5.21], [3.24, 10.85, 1.74], [2.29, 4.97, 0.77], [7.55, 9.87, 2.48], [1.93, 9.23, 6.06], [11.31, 3.38, 9.36]], "Hf": [[2.77, 4.1, 6.86], [8.07, 2.79, 10.79], [4.05, 7.51, 2.8], [5.62, 8.78, 5.05], [6.18, 5.88, 11.43], [10.37, 4.63, 1.78], [3.21, 1.61, 8.67], [9.06, 9.74, 5.82], [9.66, 6.25, 10.58], [11.16, 6.4, 7.04], [4.93, 9.45, 8.44], [5.25, 1.93, 6.23], [0.86, 11.22, 10.41], [5.4, 4.08, 8.63], [2.24, 8.41, 10.66], [7.29, 8.79, 10.45], [5.77, 0.63, 10.0], [8.27, 1.42, 7.84], [10.86, 1.54, 1.71]], "N": [[5.78, 2.02, 8.37], [4.9, 3.87, 6.4], [9.26, 10.9, 7.58], [10.85, 11.04, 5.47], [7.8, 0.74, 9.79], [2.99, 2.01, 6.69], [4.59, 6.97, 4.71], [6.99, 4.99, 4.12], [9.55, 8.1, 7.01], [3.56, 8.2, 9.08], [9.28, 1.41, 0.39], [6.75, 8.5, 8.47], [6.12, 3.76, 10.78], [4.8, 9.31, 3.26]], "O": [[1.22, 10.25, 3.61], [4.51, 9.54, 6.48], [9.68, 3.0, 2.74], [3.59, 5.88, 7.63], [9.8, 6.09, 3.02], [7.26, 10.05, 5.08], [7.64, 6.36, 10.13], [5.23, 6.03, 1.94], [7.39, 1.81, 6.08], [7.1, 7.29, 5.91], [0.77, 4.63, 7.21], [2.65, 10.38, 10.74], [2.15, 6.72, 3.09], [10.28, 11.19, 2.77], [0.54, 7.99, 7.9], [1.44, 1.42, 9.5], [9.38, 4.32, 11.31], [7.25, 7.41, 3.12], [9.28, 8.21, 9.96], [11.07, 6.25, 0.53], [8.68, 3.08, 8.93], [8.31, 10.21, 0.08], [0.4, 9.09, 10.41], [9.53, 8.62, 4.15], [6.64, 5.38, 7.69], [3.36, 3.63, 8.88], [6.29, 1.53, 0.55], [4.15, 1.74, 10.75], [2.15, 6.31, 10.07], [2.4, 4.69, 4.92], [0.54, 4.73, 3.19], [4.31, 11.38, 8.61], [0.49, 1.38, 3.63], [10.3, 11.06, 10.1], [4.29, 3.24, 1.49], [6.33, 7.87, 0.38], [10.43, 1.72, 7.34], [5.76, 10.14, 10.32], [0.44, 10.83, 8.0], [0.79, 0.39, 0.77], [4.71, 5.83, 9.99], [5.01, 1.5, 4.31], [9.56, 5.55, 6.01], [2.85, 8.15, 1.05], [7.53, 5.27, 1.43], [0.63, 6.71, 5.19], [0.27, 3.26, 0.97], [10.18, 5.82, 8.8]], "Si": [[6.74, 5.91, 2.73], [11.47, 11.29, 3.91], [3.48, 6.51, 9.1], [10.76, 0.12, 7.08], [8.96, 0.07, 10.87], [5.12, 2.69, 0.24], [1.41, 5.73, 4.15]], "Zr": [[10.53, 9.22, 8.66], [5.78, 5.61, 5.66], [7.91, 7.0, 7.88], [8.79, 6.76, 4.56]]}}, "density": {"method": "The volume that VASP's r²SCAN+rVV10 gave after the learned potential's quench.", "known_error": "It was 4% from the measured density (root mean square) in 45 oxide glasses and dense films.", "g_per_cm3": 6.76}, "thermal_conductivity": {"method": "Calculated by the harmonic theory of Allen and Feldman, in r²SCAN+rVV10 without spin, by our plane-wave PAW DFT code. That relaxed the cell's atoms again at its volume, to 0.003 eV/Å, and found its force constants by perturbation theory, at 500 eV and Γ. They were interpolated to 4×4×4 wavevectors, with the long-ranged forces of the Born charges. A mode's diffusivity sums its couplings to the others by the heat flux, and we gave that sum's delta function a Gaussian's standard deviation of 1.1 meV, which is four spacings of the lower half of the modes. The modes have Bose–Einstein statistics, and the structure is frozen at every temperature. Anharmonicity, the long free paths of sound waves, any electrons' heat and a film's interfaces are left out.", "known_error": "It usually reads low, and it failed its check on films. For about 55 bulk oxide glasses at room temperature, it gave a median 0.8 of the measured value, and 0.65 to 1.1 for eight in ten. About a quarter of those were measured as diffusivities, which we multiplied by our own heat capacities. For 19 oxide and nitride films the median was 0.8 too, but that range was 0.5 to 1.6, and it predicted the changes between one laboratory's films no better than assuming none. In–Zn and In–Ga–Zn oxides read 0.45 to 0.75, and no oxide of Hf or Zr could be checked. Other temperatures are nearly unchecked, and the cold values can be much lower still, as Si₃N₄'s was at 100 K.", "at_300_k_w_per_m_k": 0.566, "along_x_y_and_z_at_300_k_w_per_m_k": [0.517, 0.556, 0.626], "by_temperature_w_per_m_k": {"100 K": 0.321, "150 K": 0.411, "200 K": 0.479, "250 K": 0.53, "300 K": 0.566, "400 K": 0.614, "500 K": 0.641, "600 K": 0.657}}, "dielectric_response": {"method": "Perturbation theory in r²SCAN+rVV10 by our DFT code, on a shifted 2×2×2 mesh, with the ions' part from the harmonic modes at Γ. One soft mode can dominate that part in a cell.", "known_error": "These weren't themselves checked against measurements. In 356 oxide cells both constants were a median 2% above those of a method in VASP, whose static constant erred by about 25% against measured oxides. That one was 1.6 to 1.8 times too high for five of nine films with much La or Zr, and only 0.4 to 0.6 of the four highest measured constants, those of Nb₂O₅, SrTa₂O₆, LaLuO₃ and a bismuth borate.", "electronic_dielectric_constant": 4.05, "static_dielectric_constant": 15.7, "mean_born_charges_e": {"Ba": 2.84, "Hf": 4.44, "N": -2.74, "O": -2.33, "Si": 3.14, "Zr": 4.56}}, "run_times": ["r²SCAN+rVV10 relaxation, perturbation theory with a field and Allen–Feldman sums in our DFT code (101 atoms): 757 s on 16 vCPUs (AMD EPYC)."]}